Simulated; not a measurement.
{"formula": "La3Ir3Si2", "space_group": "Pnma", "property": "Bader charges", "method": {"name": "r²SCAN, with Bader's analysis of the density", "program": "our DFT code", "known_error": "In our tests on over 100 crystals, our DFT code's and VASP's mean charges of an element differed by 0.01 e in the median, and by about 0.3 e at most, in perchlorates, where our DFT code's match a calculation with all the electrons."}, "notes": ["Sites are numbered by element in the order of the structure's list, and are given only where an element's atoms differ by 0.05 e or more.", "A Bader charge is not an oxidation state: in a salt it's usually smaller, and in an alloy it also counts how the atoms share the space.", "Our own script averages the atoms' charges, and gives any maximum of the density on a bond between two like atoms of a non-metal or metalloid to those atoms.", "Electrons between the atoms, as in an electride, count as an atom's unless the density has a maximum there.", "The values leave out spin–orbit coupling."], "structure": {"cell": {"a": 7.821, "b": 14.907, "c": 5.95}, "sites": [["La", "4c", 0.1605, 0.25, 0.1052], ["La", "8d", 0.0225, 0.1085, 0.645], ["Ir", "4c", 0.3181, 0.25, 0.5433], ["Ir", "8d", 0.1561, 0.0405, 0.1043], ["Si", "8d", 0.1352, 0.5938, 0.8673]], "relaxed_in": "r²SCAN", "starting_structure": "a calculated one from the Alexandria database"}, "values": {"mean_charges_e": {"La": 1.45, "Ir": -1.77, "Si": 0.47}, "charges_of_unlike_sites_e": {"La1": 1.37, "La2": 1.5, "Ir1": -1.86, "Ir2": -1.72}, "mean_basin_volumes_Å3": {"La": 21.8, "Ir": 26.7, "Si": 14.0}}, "ground_state": {"method": "r²SCAN", "program": "our DFT code", "energy_above_hull_meV_per_atom": 16, "magnetic_order": "none"}, "run_times": {"this_property": ["Our DFT code, r²SCAN single point with Bader charges (32 atoms, 140 k-points): 28 s on 16 vCPUs (AMD EPYC)."]}}